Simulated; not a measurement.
{"formula": "CeAgPb", "space_group": "P6_3mc", "property": "electric field gradients and quadrupole couplings", "method": {"name": "r²SCAN", "program": "dft", "known_error": "These runs use the DFT code's usual PAW data, as the ground state did."}, "notes": ["The gradients are for atoms at rest. Vzz is the tensor's principal value of largest size.", "Spin–orbit coupling is left out, which can move the gradients at and beside Ce and Pb. In our tests it moved some heavy elements' by next to nothing, and Bi's in Bi₂Se₃ by over half.", "We haven't compared a gradient at Pb with measurement, so the known error doesn't cover it.", "The gradients are those of the magnetic state, whose order, uneven filling of the orbitals or slight distortion can give a site a gradient or an asymmetry that the structure's symmetry forbids. Where it makes a site's atoms differ, the largest is given.", "The remaining notes are on the crystal's structure and ground state.", "r²SCAN leaves the 4f electron of trivalent Ce at the Fermi level, which can make an insulator a metal. A partly filled 4f shell has several states in r²SCAN, and a calculation can end in one that is up to 0.1 eV per atom above the lowest.", "r²SCAN can give a metal moments that are too large, or that the real one lacks, and can choose the wrong order."], "caution": "Some of these results are doubtful; see the notes after them.", "structure": {"cell": {"a": 4.884, "c": 7.781}, "sites": [["Ce", "2a", 0, 0, 0], ["Ag", "2b", "1/3", "2/3", 0.1944], ["Pb", "2b", "1/3", "2/3", 0.7821]], "relaxed_in": "r²SCAN", "starting_structure": "a calculated one from the Materials Project"}, "values": {"sites": {"Ce": {"Vzz_1e21_V_per_m2": null}, "Ag": {"Vzz_1e21_V_per_m2": 2.52, "asymmetry": 0.0, "Vzz_axis": "along c (towards a neighbouring Pb)"}, "Pb": {"Vzz_1e21_V_per_m2": 11.7, "asymmetry": 0.01}}}, "ground_state": {"method": "r²SCAN", "program": "dft", "energy_above_hull_meV_per_atom": 0, "magnetic_order": "antiferromagnetic", "kind_of_order_is_decided_in_this_method": null}, "notes_on_the_results": {"notes": ["In 10²¹ V/m², Vzz comes out as −3.67 (asymmetry 0.04) at Ce. That isn't given as a value, since the f shell may be partly filled, and this calculation can't be relied on for which of its orbitals are filled.", "Among the atoms of Ag, Vzz lies along 2 different directions.", "By Löwdin's projections in the DFT code, Ag's d orbitals hold 9.76 electrons, and dxy + dx²−y² − (dxz + dyz)/2 − dz² is −0.04, with z along the axis of Vzz. These counts move charge from anions to cations, so they compare only between sites with like neighbours, and to about 0.03 electron. A positive imbalance makes Vzz more positive, but uneven p orbitals, which aren't counted, often outweigh it.", "At Pb, a coarser mesh of k-points may change the gradient by up to a quarter, or by 0.04 × 10²¹ V/m² where it is small.", "The remaining notes are on the crystal's structure and ground state.", "The magnetic order is undecided, since the states that were compared may fill their orbitals differently.", "We don't give a verdict on whether the magnetic order is decided, which is in doubt."]}, "run_times": {"this_property": ["r²SCAN single point with electric field gradients (12 atoms, 600 k-points, spin-polarised): 4.1 min on 16 vCPUs (Intel Xeon).", "r²SCAN single point with electric field gradients on a coarser k-mesh as a check (12 atoms, 280 k-points, spin-polarised): 3.6 min on 4 vCPUs (Intel Xeon).", "r²SCAN single point (12 atoms, 280 k-points, spin-polarised): 2.8 min on 16 vCPUs (AMD EPYC).", "Together these used 2.1 vCPU-hours."]}}